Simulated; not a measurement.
{"formula": "NaNi4S2", "space_group": "Cmmm", "property": "magnetic ground state among collinear orders", "method": {"name": "r²SCAN", "program": "dft", "known_error": "On metals of V to Ni other than oxides and halides in our tests, it told rightly whether a magnet has a net moment or is an antiferromagnet in 82 of 96, made strong magnets' net moments 14% too large on average, and gave moments to 13 of 22 that have no magnetic order. Its competing phases and elements may have used any of our builds. Put on one zero, their energies agreed within 0.13 meV per atom in nine of ten, but about one magnetic run in fifty ended in another state."}, "notes": ["The moments are spins alone, and a site's is that within a sphere whose radius is about 0.4 of its atom's shortest bond.", "A label such as Ni1 counts that element's sites, in the structure's order.", "Plain r²SCAN's moments in the antiferromagnetic metals that we tested were about right where the measured ones are large, but 1 to 2 μB too high where those are about 2 μB or less. Plain r²SCAN also gives moments, small or large, to many metals that have no magnetic order."], "caution": "Some of these results are doubtful; see the notes after them.", "structure": {"cell": {"a": 3.569, "b": 15.595, "c": 3.594}, "sites": [["Na", "2a", 0, 0, 0], ["Ni", "4i", 0, 0.3077, 0], ["Ni", "4j", 0, 0.1941, 0.5], ["S", "4j", 0, 0.3894, 0.5]], "relaxed_in": "r²SCAN", "starting_structure": "a calculated one from the Alexandria database"}, "values": {"magnetic_order": "antiferromagnetic", "kind_of_order_is_decided_in_this_method": false, "net_moment_μB_per_formula_unit": 0.0, "site_moments_μB": {"Ni1": [0.71, -0.71], "Ni2": [0.45, -0.45], "S": [0.07, -0.07]}, "list_of_orders": [{"order": "the ground state's order (spins opposed in none of the Ni2–Ni2 pairs at 2.49 Å, none of the Ni1–Ni1 pairs at 2.53 Å, none at 3.59 Å and all at 6.00 Å)", "energy_meV_per_magnetic_atom": -1.1}, {"order": "parallel spins", "energy_meV_per_magnetic_atom": 0}, {"order": "spins opposed in all of the Ni2–Ni2 pairs at 2.49 Å, all of the Ni1–Ni1 pairs at 2.53 Å, none at 3.59 Å and none at 6.00 Å (0.4 μB on Ni)", "energy_meV_per_magnetic_atom": 21}]}, "ground_state": {"method": "r²SCAN", "program": "dft", "energy_above_hull_meV_per_atom": 31}, "notes_on_the_results": {"notes": ["By their coarse meshes of k-points, the list's energies can be several meV off.", "The magnetic order is undecided, since the lowest states are too close to rank with confidence. One of them has a net moment of 2.3 μB per formula unit, and the values are for another. Spins are parallel out to 5.68 Å, and opposed in all of the Ni1–Ni1 pairs at 6.00 Å and in all of the Ni2–Ni2 pairs at 6.05 Å. The spins form (010) layers 1.8 to 6.0 Å apart, two up and two down.", "This is the lowest state found from 26 collinear starts. The list's distances and energies, per Ni, are from rougher runs with fewer k-points, on the structure relaxed from parallel spins. With the full k-points, and relaxed only where that promised a gain, this state lies 0.4 meV per Ni below parallel spins. Relaxing this order promised next to no gain, so its structure is the one to which the parallel start relaxed. The list leaves out further states, from +22 up."]}}